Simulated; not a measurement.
{"formula": "PbTiO3", "space_group": "P4mm", "property": "core-level shift in X-ray photoemission", "of": {"line": "Pb 4f", "reference": "lead, in space group 225"}, "method": {"name": "r²SCAN without spin–orbit coupling, with a core electron taken out of one atom in a supercell of 40 atoms, and the valence electrons relaxed (ΔSCF). Our own script subtracts the reference crystal's result", "program": "VASP 6.6.1, with our DFT code and pydefect 0.10.1 for a charged supercell's images", "known_error": "In our tests on 16 lines of oxides with a gap, 11 shifts were 0.4 to 1.5 eV above the measured ones, by 1.1 on average, and the others, which were Ti's and those of the narrow-gap Bi₂O₂Se, were up to 0.8 below them."}, "notes": ["The hole leaves the supercell charged. The screening part includes a correction of +0.43 eV for its periodic images, with the electrons' permittivity of 5.7 to 6.0 that our DFT code gives in r²SCAN.", "Counted from the valence band's top, as the known error's measurements of such crystals are too, a shift tells as much of that top as of the atom's charge. Counted from the Fermi level, as most spectra are, the line would lie higher by up to that top's real distance from the conduction band. The top is r²SCAN's, whose error differs between kinds of state, so a small shift between two crystals with unlike tops may be the functional's.", "A positive shift is a higher binding energy than the reference's. The initial-state part is from the level's depth in the ground state, and the screening part is positive where the hole is screened less well than in the reference. Satellites, vibrations and surfaces are left out.", "The level's depth is from the crystal's own cell, and the screening part from two runs of the supercell with the same settings, with the hole and without. There the hole's atom is a species of its own, and the others may have softer PAW files.", "The reference was calculated at its measured structure.", "The remaining notes are on the crystal's structure and ground state.", "The gap in r²SCAN is typically 20 to 30% too narrow, by our tests."], "caution": "The crystal's structure or ground state is in some doubt; see the notes after the results.", "values": {"binding_energy_from_the_valence_band_top_eV": 136.69, "binding_energy_shift_eV": -0.21, "initial_state_part_eV": -1.73, "screening_part_eV": 1.53, "counted_from": "the valence band's top", "reference_counted_from": "the Fermi level"}, "structure": {"cell": {"a": 3.842, "c": 4.486}, "sites": [["Pb", "1a", 0, 0, 0], ["Ti", "1b", 0.5, 0.5, 0.4515], ["O", "1b", 0.5, 0.5, 0.8397], ["O", "2c", 0.5, 0, 0.3486]], "relaxed_in": "r²SCAN", "starting_structure": "a measured one from the Crystallography Open Database"}, "ground_state": {"method": "r²SCAN", "program": "our DFT code", "energy_above_hull_meV_per_atom": 0, "magnetic_order": "none"}, "notes_on_the_results": {"notes": ["The remaining notes are on the crystal's structure and ground state.", "Its cell's c ends 8% longer than in the measured structure from which it began, which is beyond the usual error."]}, "run_times": {"this_property": ["Our DFT code, r²SCAN DFPT permittivity and Born charges with their ground state (5 atoms, 256 k-points, 256-point k-mesh for the density and further k-points of its own for the field's response): 9 s on 4 vCPUs (AMD EPYC).", "pydefect, image-charge correction: 2 s on 4 vCPUs (AMD EPYC).", "Its runs, timed or not, include those on its reference."]}}